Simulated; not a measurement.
{"formula": "CrSeS", "space_group": "P6_3mc", "property": "band gap and magnetic moments under pressure", "method": {"name": "r²SCAN+rVV10, from cells of slightly less and more volume with the shape and atoms relaxed, at 0 K", "program": "dft", "known_error": "In our tests of r²SCAN on nine mostly stiff crystals without moments, the gap's dE/d ln V was on average 1.0 eV from the measured one and its dE/dP 7 meV per GPa, though a soft crystal's error per GPa can be many times that, and those tests say nothing of a magnet's slopes."}, "notes": ["Its molecules, chains or layers are only weakly bound to one another, so the modulus, and any slope per GPa, is rough.", "The remaining notes are on the crystal's structure and ground state.", "Without a U, the gap in r²SCAN+rVV10 of a compound with moments on an open d shell can be several times too narrow.", "r²SCAN+rVV10 can choose the wrong magnetic order, or give one to a crystal that really has none."], "caution": "Some of these results are doubtful; see the notes after them.", "structure": {"cell": {"a": 3.214, "c": 12.488}, "sites": [["Cr", "2a", 0, 0, 0], ["Se", "2b", "1/3", "2/3", 0.1298], ["S", "2b", "1/3", "2/3", 0.8878]], "relaxed_in": "r²SCAN+rVV10", "starting_structure": "a calculated one from the Open Quantum Materials Database"}, "values": {"gap_slope_with_pressure_meV_per_GPa": -82.2, "gap_slope_with_log_volume_eV": 2.57, "least_direct_gap_slope_with_log_volume_eV": 0.61, "log_moment_slope_with_log_volume": 0.68, "hydrostatic_bulk_modulus_GPa": 31.3}, "ground_state": {"method": "r²SCAN+rVV10", "program": "dft", "energy_above_hull_meV_per_atom": 202, "band_gap_eV": 0.44, "magnetic_order": "antiferromagnetic", "kind_of_order_is_decided_in_this_method": false}, "notes_on_the_results": {"notes": ["With 2% less and more volume (steps of 0.02 in ln V), and the shape and atoms relaxed, in the same magnetic order, the pressure changes by +0.69 and −0.56 GPa, which is a bulk modulus of 31.3 GPa. Each 1% of volume changes a by 0.12% and c by 0.77%.", "The r²SCAN+rVV10 gap changes by −59 meV when squeezed and by +44 meV when stretched, so dE/d ln V is 2.57 eV and dE/dP is −82.2 meV per GPa.", "The least direct gap changes by −14 meV when squeezed and by +11 meV when stretched, so its dE/d ln V is 0.61 eV and its dE/dP is −19.4 meV per GPa.", "The integral of the spin density's size, which is 0.84 μB per atom, changes by −1.44% when squeezed and by +1.26% when stretched, so d ln m/d ln V is 0.68.", "A slope of under 1 eV in the volume is within the method's error, so even its sign is unsure.", "The remaining notes are on the crystal's structure and ground state.", "The magnetic order is undecided, since the states that were compared may fill their orbitals differently.", "In its magnetic order, a distortion strains the crystal by up to 0.6%, which is averaged out in the structure that is given."]}, "run_times": {"this_property": ["r²SCAN+rVV10 relaxation in a fixed cell, 6 runs (24 atoms, 100 k-points, spin-polarised): from 38 s (1 step) to 2.1 min (5 steps) on 16 vCPUs (AMD EPYC), summing to 7.7 min.", "r²SCAN+rVV10 single point with band energies, 3 runs (24 atoms, 100 k-points, bands at 33 k-points, spin-polarised): 49 to 61 s each on 16 vCPUs (AMD EPYC), summing to 2.7 min.", "Together these used 2.8 vCPU-hours."]}}